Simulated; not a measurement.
{"formula": "Rb2TeBr2Cl4", "space_group": "I4/m", "property": "orbital make-up of the electronic states", "method": {"name": "r²SCAN+rVV10, with Löwdin's projections of the states", "program": "our DFT code", "known_error": "In our tests on 61 crystals, our DFT code and VASP agreed within 0.05 eV on a centre and 1 point on a share nine times in ten, but another choice of orbitals often changes a share by 10 to 60% of itself, and typically moves a centre by 0.1 eV, or by 0.3 for an early metal's d and 0.7 for a metal's p."}, "notes": ["Our DFT code projects the states on free atoms' orbitals, made orthogonal by Löwdin's method, and our own script averages over energy, so counts and shares are approximate.", "A shell's centre is the mean energy of the middle 80% of its filled states, over all its element's atoms, and its marks are the means around their 10% and 90% points. Its count includes its share of the bonds, so a formally empty shell has one too.", "Energies are from the valence-band top, and states are counted down to −17 eV. A shell may have gaps between its marks, so its centre is a mean and needn't be a level. Weight in a distant band can pull a mark far out, and the centre too.", "The shares of the highest filled and the lowest empty state are means over any states that are degenerate with them. Those within 0.3 eV can differ, since a flatter band nearby can outweigh that state.", "The rest of the states lies in shells that aren't named, such as most elements' outer s, or in no orbital, as between the atoms. Most metals' empty p shells aren't projected on, so their neighbours' counts and shares take in part of that weight.", "These states are calculated without spin–orbit coupling, which would split Br 4p, Rb 4p and Te 5p.", "The remaining notes are on the crystal's structure and ground state.", "The gap of a halide in r²SCAN+rVV10 is typically 25 to 35% too narrow, by our tests."], "structure": {"cell": {"a": 7.242, "c": 10.604}, "sites": [["Rb", "4d", 0, 0.5, 0.25], ["Te", "2a", 0, 0, 0], ["Br", "4e", 0, 0, 0.2557], ["Cl", "8h", 0.2106, 0.2818, 0]], "relaxed_in": "r²SCAN+rVV10", "starting_structure": "a calculated one, made by putting other elements into a structure from the Materials Project or the Crystallography Open Database and relaxing it with the learned potential PET-OMat"}, "values": {"filled_shells": {"Rb 4p": {"electrons_per_atom": 6.0, "centre_eV": -9.66, "lower_mark_eV": -9.7, "upper_mark_eV": -9.6}, "Te 5s": {"electrons_per_atom": 2.0, "centre_eV": -10.75, "lower_mark_eV": -15.8, "upper_mark_eV": -0.5}, "Te 5p": {"electrons_per_atom": 2.7, "centre_eV": null, "lower_mark_eV": null, "upper_mark_eV": -4.5}, "Br 4p": {"electrons_per_atom": 5.4, "centre_eV": -1.82, "lower_mark_eV": -3.9, "upper_mark_eV": -0.9}, "Cl 3p": {"electrons_per_atom": 5.5, "centre_eV": -2.28, "lower_mark_eV": -4.3, "upper_mark_eV": -1.2}}, "shares_within_0.3_eV_of_the_valence_band_top_percent": {"Cl 3p": 48, "Br 4p": 35, "Te 5s": 16, "the rest": 1}, "shares_within_0.3_eV_of_the_conduction_band_bottom_percent": {"Te 5p": 52, "Br 4p": 27, "Cl 3p": 13, "the rest": 8}, "shares_of_the_highest_filled_state_percent": {"Br 4p": 42, "Cl 3p": 41, "Te 5s": 16, "the rest": 1}, "shares_of_the_lowest_empty_state_percent": {"Te 5p": 54, "Br 4p": 21, "Cl 3p": 16, "the rest": 9}}, "ground_state": {"method": "r²SCAN+rVV10", "program": "our DFT code", "energy_above_hull_meV_per_atom": 3, "magnetic_order": "none"}, "notes_on_the_results": {"notes": ["Part of Te 5p lies far down, among the s bands, which pull its lower mark down to −14.4 eV, and can pull its centre too, which comes out at −5.73 eV, so neither is given as a value.", "The highest energy at which Rb 4p holds most of the states is −9.58 eV, and the next band begins 4.30 eV above that."]}, "run_times": {"this_property": ["Our DFT code, r²SCAN+rVV10 single point with density of states (9 atoms, 5×5×5 k-mesh, 11×11×11 k-mesh for the density of states): 32 s on 16 vCPUs (Intel Xeon)."]}}